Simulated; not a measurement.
{"formula": "RhPd2Pt2", "space_group": "C2/m", "property": "electric field gradients and quadrupole couplings", "method": {"name": "r²SCAN", "program": "our DFT code", "known_error": "These runs use our DFT code's usual PAW data, as the ground state did."}, "notes": ["The gradients are for atoms at rest. Vzz is the tensor's principal value of largest size. A coupling is the size of eQVzz/h, for the isotope's tabulated quadrupole moment Q (Stone, IAEA, INDC(NDS)-0833, 2021).", "Spin–orbit coupling is left out, which can move the gradients at and beside Pt. In our tests it moved some heavy elements' by next to nothing, and Bi's in Bi₂Se₃ by over half.", "We haven't compared a gradient at Pt with measurement, so the known error doesn't cover it.", "The gradients are those of the magnetic state, whose order, uneven filling of the orbitals or slight distortion can give a site a gradient or an asymmetry that the structure's symmetry forbids. Where it makes a site's atoms differ, the largest is given. An NQR line leaves out the hyperfine field of that order, which would split it.", "The remaining notes are on the crystal's structure and ground state.", "The magnetic orders were compared without spin–orbit coupling, which is strong on Rh, and can change which is lowest.", "r²SCAN can give a metal moments that are too large, or that the real one lacks, and can choose the wrong order."], "caution": "Some of these results are doubtful; see the notes after them.", "values": {"sites": {"Rh": {"Vzz_1e21_V_per_m2": -0.4, "asymmetry": 0.84}, "Pd": {"Vzz_1e21_V_per_m2": 1.47, "asymmetry": 0.86, "isotope": "105Pd", "quadrupole_coupling_size_MHz": 23.5, "highest_NQR_line_MHz": 6.35}, "Pt": {"Vzz_1e21_V_per_m2": -1.32, "asymmetry": 0.02, "Vzz_axis": "at 47° to its shortest bond (to Pt)"}}}, "structure": {"cell": {"a": 8.748, "b": 3.9, "c": 6.182, "beta": 135.04}, "sites": [["Rh", "2a", 0, 0, 0], ["Pd", "4i", 0.3988, 0, 0.5989], ["Pt", "4i", 0.2021, 0, 0.8038]], "relaxed_in": "r²SCAN", "starting_structure": "a calculated one from the Alexandria database"}, "ground_state": {"method": "r²SCAN", "program": "our DFT code", "energy_above_hull_meV_per_atom": 28, "magnetic_order": "ferromagnetic"}, "notes_on_the_results": {"notes": ["By Löwdin's projections in our DFT code, Pt's d orbitals hold 8.93 electrons, and dxy + dx²−y² − (dxz + dyz)/2 − dz² is 0.00, with z along the axis of Vzz. These counts move charge from anions to cations, so they compare only between sites with like neighbours, and to about 0.03 electron. A positive imbalance makes Vzz more positive, but uneven p orbitals, which aren't counted, often outweigh it.", "The gradient at Pd and Pt is what is left of large parts that cancel. In our repeats of gradients over 0.3 × 10²¹ V/m² that passed our other checks, our DFT code's and VASP's sizes differed by over a quarter at 3 of 36 sites of Pd.", "At Rh and Pd, a coarser mesh of k-points may change the gradient by up to a quarter, or by 0.04 × 10²¹ V/m² where it is small.", "Where the asymmetry is near 1, Vzz's sign and axis say little."]}, "run_times": {"this_property": ["Our DFT code, r²SCAN single point with electric field gradients (5 atoms, 5,324 k-points, spin-polarised): 2.4 min on 16 vCPUs (Intel Xeon).", "Our DFT code, r²SCAN single point with electric field gradients on a coarser k-mesh as a check (5 atoms, 2,592 k-points, spin-polarised): 78 s on 16 vCPUs (Intel Xeon).", "Our DFT code, r²SCAN single point (5 atoms, 1,296 k-points, spin-polarised): 22 s on 16 vCPUs (AMD EPYC).", "Together these used 65 vCPU-minutes."]}}